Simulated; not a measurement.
{"formula": "Ti2Mn", "space_group": "I4/mmm", "property": "orbital make-up of the electronic states", "method": {"name": "r²SCAN, with Löwdin's projections of the states", "program": "our DFT code", "known_error": "In our tests on 61 crystals, our DFT code and VASP agreed within 0.05 eV on a centre and 1 point on a share nine times in ten, but another choice of orbitals often changes a share by 10 to 60% of itself, and typically moves a centre by 0.1 eV, or by 0.3 for an early metal's d and 0.7 for a metal's p."}, "notes": ["Our DFT code projects the states on free atoms' orbitals, made orthogonal by Löwdin's method, and our own script averages over energy, so counts and shares are approximate.", "A shell's centre is the mean energy of the middle 80% of its filled states, over all its element's atoms, and its marks are the means around their 10% and 90% points. Its count includes its share of the bonds, so a formally empty shell has one too.", "Energies are from the Fermi level, and states are counted down to −12 eV, or −17 for Ti 3d. A shell may have gaps between its marks, so its centre is a mean and needn't be a level. Weight in a distant band can pull a mark far out, and the centre too.", "Densities of states are of both spins, and are converged to about 5%, except beside narrow peaks and in dips. Those at the Fermi level are averaged over about 0.1 eV, so beside a steep edge they take in its tail.", "The rest of the states lies in shells that aren't named, such as most elements' outer s, or in no orbital, as between the atoms. Most metals' empty p shells aren't projected on, so their neighbours' counts and shares take in part of that weight."], "caution": "The crystal's structure or ground state is in some doubt; see the notes after the results.", "structure": {"cell": {"a": 3.016, "c": 9.712}, "sites": [["Ti", "4e", 0, 0, 0.3549], ["Mn", "2a", 0, 0, 0]], "relaxed_in": "r²SCAN", "starting_structure": "a calculated one, made by putting other elements into a structure from the Materials Project or the Crystallography Open Database and relaxing it with the learned potential PET-OMat"}, "values": {"filled_shells": {"Ti 3d": {"electrons_per_atom": 2.9, "centre_eV": -1.6, "lower_mark_eV": -3.0, "upper_mark_eV": -0.4}, "Mn 3d": {"electrons_per_atom": 6.0, "centre_eV": -1.49, "lower_mark_eV": -2.7, "upper_mark_eV": -0.5}}, "states_at_the_fermi_level_per_eV_per_atom": 0.68, "mean_states_per_eV_per_atom_in_ranges_from_the_fermi_level": {"−1.5 to 0 eV": 1.54, "−0.3 to 0 eV": 0.9, "0 to 0.3 eV": 0.41, "0 to 1.5 eV": 0.84}, "shares_at_the_fermi_level_percent": {"Ti 3d": 53, "Mn 3d": 29, "the rest": 18}, "states_at_the_fermi_level_per_eV_per_atom_of_its_element": {"Ti 3d": 0.54, "Mn 3d": 0.59}}, "ground_state": {"method": "r²SCAN", "program": "our DFT code", "energy_above_hull_meV_per_atom": 25, "magnetic_order": "ferrimagnetic"}, "notes_on_the_results": {"notes": ["Within 1.5 eV of the Fermi level the density of states, per eV and atom and averaged over about 0.1 eV, is highest (2.10) at −1.20 eV. It stays above half of that from −1.83 to −0.48 eV, which reaches beyond those 1.5 eV. Within 1.5 eV of the Fermi level it is lowest (0.33) at +0.25 eV.", "The remaining notes are on the crystal's structure and ground state.", "Another structure of this formula, one from OQMD in space group Cmcm, lies 5 meV per atom below the crystal.", "DFT often gives a metal weak moments that the real one lacks, so this one's may not be real.", "Against the structure on which the magnetic orders were first compared, the lowest one's relaxation strains the crystal by up to 1.5%."]}, "run_times": {"this_property": ["Our DFT code, r²SCAN single point with density of states (3 atoms, 12×12×12 k-mesh, 23×23×23 k-mesh for the density of states, spin-polarised): 20 s on 16 vCPUs (AMD EPYC)."]}}